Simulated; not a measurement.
{"subject": "Diffusion of one W adatom on monolayer h-BN under 1.5% of biaxial tension", "series": ["Adatoms on monolayer h-BN under 1.5% of biaxial tension, in which the adatom changes", "W adatoms on monolayer h-BN, under strain, in which the biaxial strain changes"], "substrate": "The cell has B₂₅N₂₅ and one adatom, in 12.68 × 12.68 Å at 60°, and is 15.5 Å high. The sheet is free-standing, with no atom held, and its unstrained r²SCAN+rVV10 lattice constant is 2.499 Å. The clean slab was relaxed in each semilocal method, also from one random shake, which found nothing lower by over 0.02 eV.", "method": {"r²SCAN+rVV10": "Plane-wave PAW in the DFT code, with a cutoff of 510 eV (the middle of a smooth one), 2 × 2 k-points centred on Γ, Gaussian smearing of 0.01 eV extrapolated to zero, and a dipole correction. Spin is collinear, with a free moment. Each site and saddle is converged to 0.03 eV/Å on DFT's own forces, and each saddle's DFT curvature along its path is negative or nearly zero, unless a doubt says otherwise. Forces had an SCF tolerance of 1e-6 eV an atom, which is looser than the default. Each energy had the default, and the program's search for lower electronic states.", "rev-vdW-DF2": "Converged in the same way at its own lattice constant (+0.4%), with a cutoff of 510 eV. r²SCAN+rVV10's points didn't give its barriers, so it had a search of its own, from those paths.", "PBEsol": "Converged in the same way at its own lattice constant (+0.2%), with a cutoff of 510 eV. Its points began at r²SCAN+rVV10's, and it had no search of its own for other sites or paths.", "HSE06+D3(BJ)": "Single points on r²SCAN+rVV10's structures, at 510 eV, with the search for lower electronic states. D3 has its published weights, under which its coefficients can jump along a path, so the barriers are HSE06's without it. Only each route's highest saddle was repeated.", "search": "The learned potential PET-MAD-S v1.6.0 and then PET-OMat-S v1.0.0, corrected to this case's 116 r²SCAN+rVV10 points, proposed the structures. From 6 unlike places it found 6 sites and traced 10 paths between sites. Exchange with the surface's atoms isn't covered. Every energy here is DFT's, but which sites a saddle joins, and the stability of each point in other directions, rest on that corrected potential.", "left_out": "The energies have no zero-point or thermal part, and no spin–orbit coupling. The cell is neutral, and the surface has no defects but those named."}, "known_errors": ["Against 87 measured barriers on flat faces, mostly of metals, r²SCAN+rVV10's median error is 26% (0.08 eV), more often too high than too low, which misses our mark of 20%. Between cases that share an adatom or a substrate and differ by over 0.1 eV, it has the right order in 169 of 186 pairs, with a mean error of 47% of the mean difference. The measurements have errors too, and those of different laboratories sometimes differ severalfold. Only 9 of them aren't on metals (Ge(001), Si(001), TiO2(110), graphene), and there the median error is 31% (0.09 eV), or 26% in PBEsol.", "Against 26 measured adsorption energies of metal atoms, nearly all on metals, r²SCAN+rVV10's median error is 26% (0.53 eV; always guessing the measured median gives 15%), and it binds too strongly in 21. That misses our mark of 10%.", "A harder search from other starts, begun on another potential, was made for 10 random cases of this sort. It changed 1 of 8 barriers by over 0.03 eV (+0.03 eV), and 1 more had a value in only one of the searches. Rearranged structures are only met by chance, and it met one over 0.1 eV below the usual search's lowest in none of those cases. In one its lowest site was 0.4 eV (15%) higher.", "In 5 random cases on sheets, a wider cell changed barriers by a mean of 0.01 eV (2% of their mean size) and at most 0.02 eV, and adsorption energies by a mean of 0.03 eV (1% of their mean size) and at most 0.08 eV. In 1 case the larger cell gave no barrier."], "meanings": "An adsorption energy is from the clean slab and the free atom, and is negative where the atom binds. A barrier for hopping is the highest saddle on the lowest route that was found from the adatom's lowest site to a copy of it, less that site's energy. A structure counts as rearranged, and not as a site, if an atom of the slab has left its place, or if the adatom lies over 2 Å below where it would touch the slab from above (by covalent radii).", "doubts": ["Some of these results are doubtful; see the notes after them."], "energies_eV": {"barrier for hopping, in the easiest direction": {"r²SCAN+rVV10": 0.013, "rev-vdW-DF2": 0.067, "PBEsol": 0.045, "HSE06": 0.009}, "adsorption energy": {"r²SCAN+rVV10": -0.363, "rev-vdW-DF2": -0.443, "PBEsol": -0.372, "HSE06+D3(BJ)": -0.45}}, "agreement_between_methods": ["The barrier for hopping spans 0.058 eV among these 4 methods, or 173% of their mean size.", "The adsorption energy spans 0.087 eV among these 4 methods, or 21% of their mean size.", "They agree on the sign of each energy that more than one of them gives."], "rates_per_second": {"about": "At 25, 100, 250 and 400 °C, for crossing one copy of that saddle from the site that its barrier counts from, by transition-state theory with no tunnelling or recrossing. The prefactors haven't been checked against measurements, and an error of 0.1 eV in a barrier changes a rate 49-fold at 25 °C and 5.6-fold at 400 °C.", "hopping, in the easiest direction": {"prefactor": "6.2e12, 7.8e12, 1.1e13, 1.4e13 (assumed to be kT/h, so these rates may be tenfold off or more)", "note": "The barrier is under 3 kT from 25 °C in r²SCAN+rVV10, rev-vdW-DF2, PBEsol and HSE06. The motion is then no longer by separate hops, and the rate is only a scale.", "r²SCAN+rVV10": "3.7e12, 5.2e12, 8.2e12, 1.1e13", "rev-vdW-DF2": "4.6e11, 9.7e11, 2.5e12, 4.4e12", "PBEsol": "1.1e12, 1.9e12, 4.0e12, 6.5e12", "HSE06": "4.4e12, 5.9e12, 8.9e12, 1.2e13", "fastest_over_slowest": "9.6, 6.1, 3.6, 2.7"}}, "routes_in_r²SCAN+rVV10": {"barrier for hopping, in the easiest direction": "Routes of this height span the whole plane. On the corrected potential one of them has 6 moves, of 0.7, 0.3, 0.4, 0.4, 0.3 and 0.7 Å, and advances by (-1.3, 2.2) Å."}, "sites_and_saddles_in_r²SCAN+rVV10": {"lowest site": {"place": "the site above N", "nearest_neighbours_A": "1 N at 2.67, 3 B at 3.04", "height_over_the_clean_slab's_outermost_atom_A": 2.67, "most_displaced_atom_of_the_slab": "B, by 0.02 Å", "adatom's_Bader_charge_e": 0.09, "adatom's_Hirshfeld_moment_muB": 5.52, "cell's_moment_muB": 6.0, "highest_filled_and_lowest_empty_level_at_the_sampled_k_points_from_the_vacuum_eV": {"r²SCAN+rVV10": [-3.93, -2.07], "HSE06+D3(BJ)": [-4.39, -2.3]}, "atoms_around_the_adatom_A": "W 0.00 0.00 0.00; N 0.01 0.00 -2.67; B -1.27 -0.73 -2.66; B 1.28 -0.73 -2.66; B 0.00 1.48 -2.66; N -1.26 -2.20 -2.68; N -2.54 0.00 -2.68; N 1.27 -2.20 -2.68; N -1.27 2.20 -2.68; N 2.55 0.00 -2.68; N 1.28 2.20 -2.68; B 0.01 -2.93 -2.67; B -2.53 1.47 -2.67; B 2.54 1.47 -2.67"}, "saddle of the hop": {"energy_over_the_lowest_site_eV": 0.013, "place": "0.2 Å from the site above B", "nearest_neighbours_A": "1 B at 2.71, 2 N at 3.07", "height_over_the_clean_slab's_outermost_atom_A": 2.75, "most_displaced_atom_of_the_slab": "B, by 0.05 Å", "adatom's_Bader_charge_e": 0.1, "adatom's_Hirshfeld_moment_muB": 5.54, "cell's_moment_muB": 6.0, "highest_filled_and_lowest_empty_level_at_the_sampled_k_points_from_the_vacuum_eV": {"r²SCAN+rVV10": [-4.27, -2.01], "HSE06+D3(BJ)": [-4.79, -2.24]}, "adatom's_rough_share_of_the_motion_along_the_path": 0.97, "atoms_around_the_adatom_A": "W 0.00 0.00 0.00; B 0.00 -0.24 -2.70; N -1.28 0.50 -2.74; N 1.27 0.50 -2.75; N 0.00 -1.71 -2.74; B 1.27 1.96 -2.75; B -1.27 1.96 -2.75; B -2.54 -0.24 -2.74; B 2.54 -0.24 -2.75; N 0.00 2.69 -2.75; B -1.27 -2.44 -2.74; B 1.27 -2.44 -2.75; N -2.54 -1.71 -2.74; N 2.54 -1.71 -2.75"}, "other site 1": {"energy_over_the_lowest_site_eV": 0.007, "place": "a bond's middle", "nearest_neighbours_A": "1 B at 2.77, 1 N at 2.79, 1 B at 3.31, 1 B at 3.32", "height_over_the_clean_slab's_outermost_atom_A": 2.7, "most_displaced_atom_of_the_slab": "B, by 0.04 Å", "adatom's_Bader_charge_e": 0.1, "adatom's_Hirshfeld_moment_muB": 5.53, "cell's_moment_muB": 6.0, "highest_filled_and_lowest_empty_level_at_the_sampled_k_points_from_the_vacuum_eV": {"r²SCAN+rVV10": [-4.06, -2.04]}, "atoms_around_the_adatom_A": "W 0.00 0.00 0.00; B -0.67 -0.37 -2.66; N 0.61 0.37 -2.70; B 1.88 -0.37 -2.70; B 0.60 1.84 -2.70; N -0.67 -1.84 -2.70; N -1.94 0.37 -2.70; N 1.87 -1.84 -2.70; B 0.60 -2.57 -2.70; N -0.67 2.56 -2.70; B -1.94 1.83 -2.70; N 3.14 0.36 -2.70; N 1.87 2.56 -2.70; B -1.94 -2.57 -2.70"}}, "in_the_other_searches": {"rev-vdW-DF2": {"lowest site": {"place": "the site above N", "nearest_neighbours_A": "1 N at 2.16, 3 B at 2.68", "size_of_the_adatom's_moment_muB": 3.5}, "saddle of the easiest hop": {"place": "0.4 Å from the site above B", "nearest_neighbours_A": "1 B at 2.67, 1 N at 2.92", "size_of_the_adatom's_moment_muB": 5.47}}}, "clean_surface": {"band_edges_on_a_Γ_centred_3x3_mesh_from_the_vacuum_eV": {"r²SCAN+rVV10": [-6.1, -0.86], "HSE06+D3(BJ)": [-6.63, -0.92]}, "the_same_at_the_k_points_of_the_adatom's_runs,_which_can_miss_the_edges": {"r²SCAN+rVV10": [-6.28, -0.86], "HSE06+D3(BJ)": [-6.82, -0.92]}}, "free_atom": {"moment_muB": {"r²SCAN+rVV10": 6.0, "rev-vdW-DF2": 6.0, "PBEsol": 6.0, "HSE06+D3(BJ)": 6.0}, "note": "Each is that method's lowest state, while the real atom has 4 unpaired electrons (by ASE's table)."}, "notes_on_the_results": {"doubts": ["The search in r²SCAN+rVV10 ended with a site or path that DFT hadn't converged and that might change a barrier.", "At the saddle of the hop the curvature along the estimated path is +0.22 eV/Å² in rev-vdW-DF2, so it may be a shallow dip beside a slightly higher saddle.", "For the lowest site, the program warned in HSE06+D3(BJ) that D3's coefficients switch near this geometry, which affects the adsorption energy.", "In rev-vdW-DF2 the spin differs between a site and its saddle. The barrier assumes that it changes freely, and a crossing of the two states elsewhere on the path could lie higher.", "The methods give the adatom unlike spins at its lowest site, with 5.5 μB in r²SCAN+rVV10, 3.5 μB in rev-vdW-DF2, 5.3 μB in PBEsol and 5.5 μB in HSE06+D3(BJ)."]}, "run_times": ["r²SCAN+rVV10 scan of a sheet's lattice constant in the DFT code (2 atoms): 7 s on 8 vCPUs (AMD EPYC).", "r²SCAN+rVV10 relaxation of a clean slab (50 atoms): 41 s on 16 vCPUs (AMD EPYC).", "search for sites and paths on the learned potential PET-MAD-S v1.6.0 (51 atoms): 110 s on 8 vCPUs (AMD EPYC).", "r²SCAN+rVV10 single points that steer the search in the DFT code, 9 runs (51 atoms): 56 to 254 s each on 16 vCPUs (AMD EPYC 9755, Intel Xeon, Intel Xeon 6975P-C).", "search for sites and paths on the learned potential PET-OMat-S v1.0.0, corrected to the DFT points so far, 13 runs (51 atoms): 144 to 349 s each on 8 vCPUs (AMD EPYC, Intel Xeon).", "r²SCAN+rVV10 points that settle a minimum, and its search for lower states, in the DFT code, 5 runs (51 atoms): 96 to 646 s each on 16 vCPUs (AMD EPYC, Intel Xeon).", "r²SCAN+rVV10 points that settle a saddle, and its search for lower states, in the DFT code, 7 runs (51 atoms): 219 to 979 s each on 16 vCPUs (AMD EPYC, Intel Xeon).", "r²SCAN+rVV10 single point of a clean slab, with the search for lower states, in the DFT code (50 atoms): 85 s on 16 vCPUs (Intel Xeon).", "r²SCAN+rVV10 states of a free atom in the DFT code (1 atoms): 32 s on 8 vCPUs (AMD EPYC).", "r²SCAN+rVV10 single point of a clean slab, for its band edges, in the DFT code (50 atoms): 13 s on one H100.", "r²SCAN+rVV10 single points for the adatom's vibrations in the DFT code, 2 runs (51 atoms): 137 to 146 s each on 16 vCPUs (Intel Xeon 6975P-C).", "rev-vdW-DF2 scan of a sheet's lattice constant in the DFT code (2 atoms): 8 s on 8 vCPUs (AMD EPYC).", "rev-vdW-DF2 relaxation of a clean slab, 2 runs (50 atoms): 16 to 57 s each on 16 vCPUs (AMD EPYC 9755, Intel Xeon 6975P-C).", "rev-vdW-DF2 single point of a clean slab, with the search for lower states, in the DFT code (50 atoms): 41 s on 16 vCPUs (Intel Xeon).", "rev-vdW-DF2 states of a free atom in the DFT code (1 atoms): 27 s on 8 vCPUs (AMD EPYC).", "rev-vdW-DF2 points that settle a saddle, and its search for lower states, in the DFT code, 4 runs (51 atoms): 198 to 353 s each on 16 vCPUs (AMD EPYC).", "rev-vdW-DF2 points that settle a minimum, and its search for lower states, in the DFT code, 4 runs (51 atoms): 102 to 678 s each on 16 vCPUs (AMD EPYC, Intel Xeon).", "rev-vdW-DF2 single points that steer the search in the DFT code, 4 runs (51 atoms): 48 to 95 s each on 16 vCPUs (AMD EPYC, Intel Xeon, Intel Xeon 6975P-C).", "PBEsol scan of a sheet's lattice constant in the DFT code (2 atoms): 7 s on 8 vCPUs (AMD EPYC).", "PBEsol relaxation of a clean slab, 2 runs (50 atoms): 7 to 58 s each on 16 vCPUs (AMD EPYC 9755).", "PBEsol single point of a clean slab, with the search for lower states, in the DFT code (50 atoms): 41 s on 16 vCPUs (Intel Xeon).", "PBEsol states of a free atom in the DFT code (1 atoms): 14 s on 8 vCPUs (AMD EPYC).", "PBEsol points that settle a saddle, and its search for lower states, in the DFT code, 2 runs (51 atoms): 129 to 136 s each on 16 vCPUs (AMD EPYC, Intel Xeon).", "PBEsol points that settle a minimum, and its search for lower states, in the DFT code, 3 runs (51 atoms): 74 to 427 s each on 16 vCPUs (AMD EPYC, Intel Xeon).", "HSE06+D3(BJ) single point of a clean slab, with the search for lower states, in the DFT code (50 atoms): 25 s on one H100.", "HSE06+D3(BJ) states of a free atom in the DFT code (1 atoms): 36 s on 8 vCPUs (AMD EPYC).", "HSE06+D3(BJ) single point of a clean slab, for its band edges, in the DFT code (50 atoms): 9 s on one H100.", "HSE06+D3(BJ) single points, with the search for lower states, in the DFT code (51 atoms): 44 s on one H100."]}